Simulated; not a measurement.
{"formula": "In2AlAs3", "space_group": "I-4m2", "property": "point defect", "of": {"defect": "interstitial H"}, "method": {"name": "DD-RSH-CAM supercell at one k-point, with the atoms held where r²SCAN+rVV10 left them after a search in PBEsol, and corrected for its size", "program": "VASP 6.6.1, with our DFT code for the band gap and the permittivities, our DFT code for the step to the valence-band top, and pydefect 0.10.1 for the correction", "known_error": "Hydrogen's levels were 0.13 eV from measured ones on average in eight semiconductors. Any check of this hybrid's levels against measurement, here or in the notes, used r²SCAN's step from the supercell's highest filled level to the valence-band top. None was repeated with the hybrid's own step, which is used here. That step is calculated in our DFT code, and is taken to be the same in VASP."}, "notes": ["Charges from +1 to −1 were calculated, in a supercell of 54 atoms whose images lie 12.6 Å apart. There, at one mean-value k-point, away from Γ, VASP relaxed twelve defect structures with PBEsol, and then, with r²SCAN+rVV10, the best at each charge that the defect held. A relaxation stops, often at its first step in the second functional, once it is predicted to gain under 4 meV more in the first or 8 meV in the second, and that gain is counted. One that runs out of steps may have up to 50 meV left. The size correction (after Kumagai and Oba) uses a static permittivity of 12.9 to 13.2 by axis.", "Only its likeliest places were calculated, so a lower one may have been missed. Only the nearest neighbours are listed, so longer bonds may be left out."], "caution": "The crystal's structure or ground state is in some doubt; see the notes after the results.", "structure": {"cell": {"a": 4.196, "c": 17.837}, "sites": [["In", "4e", 0, 0, 0.3374], ["Al", "2a", 0, 0, 0], ["As", "2c", 0, 0.5, 0.25], ["As", "4f", 0, 0.5, 0.5742]], "relaxed_in": "r²SCAN+rVV10", "starting_structure": "a calculated one, made by putting other elements into a structure from the Materials Project or the Crystallography Open Database and relaxing it with the learned potential PET-OMat"}, "values": {"host_band_gap_eV": 1.25, "stable_charges": [1, -1], "transition_levels": [{"charges": "+1/-1", "above_valence_band_eV": 0.91, "below_conduction_band_eV": 0.34}]}, "ground_state": {"method": "r²SCAN+rVV10", "program": "our DFT code", "energy_above_hull_meV_per_atom": 13, "magnetic_order": "none"}, "notes_on_the_results": {"notes": ["VASP then ran DD-RSH-CAM on three of the defect's structures and on the perfect cell, with the atoms held. Those are the states that were stable in r²SCAN or might become so, and the hybrid hasn't tested any other charge. The valence-band top is the perfect cell's highest level, moved by DD-RSH-CAM's own step from its k-point to the true top, and the gap of 1.3 eV is DD-RSH-CAM's by our DFT code. The step from the perfect cell's highest filled level to the valence-band top is 0.23 eV, by two DD-RSH-CAM runs in our DFT code on r²SCAN+rVV10's structures: the perfect supercell at its one k-point, and the crystal's own cell on a k-mesh. Having only one k-point shifts that level, usually downwards through the exact exchange, and counting the step from it cancels that error. DD-RSH-CAM's share of exact exchange falls from 100% at short range to 10% at long range, which is the inverse of the crystal's electronic permittivity, and is half way between at 0.4 Å.", "As the Fermi level rises through the gap, the defect's charge goes from +1 to −1. (+1/−1) lies 0.91 eV above the valence-band top and 0.34 eV below the conduction-band bottom. It takes more than one electron at once (negative U), and there the charge 0 lies 0.33 eV higher by a hydrogen-like estimate.", "Counting from the valence-band top, the study from r²SCAN+rVV10's energies, in HSE06's gap of 1.1 eV, has (+1/−1) at 0.74 eV. That puts (+1/−1) 0.38 eV below HSE06's conduction-band bottom.", "At a charge of +1, it has 1 As at 1.49 Å. At a charge of −1, it has 1 Al at 1.64 Å.", "The remaining notes are on the crystal's structure and ground state.", "At its size, the gap in r²SCAN+rVV10 is typically 20 to 40% too narrow, by our tests, and can be under half the real one."]}, "run_times": {"this_property": ["Our DFT code, r²SCAN DFPT permittivity and Born charges with their ground state (6 atoms, 144 k-points, 576-point k-mesh for the density and further k-points of its own for the field's response): 2.1 min on 4 vCPUs (AMD EPYC).", "Our DFT code, RPA@r²SCAN dielectric matrix at one q-point with its ground state (6 atoms, 9 k-points, 655 empty bands, 150 eV screening cutoff): 17 s on 16 vCPUs (AMD EPYC).", "Our DFT code, DD-RSH-CAM single point (6 atoms, 147 k-points): 52 s on 16 vCPUs (AMD EPYC).", "Our DFT code, r²SCAN single point, 2 runs (6 atoms): 9 s (243 k-points) and 10 s (64 k-points) on 4 vCPUs (AMD EPYC).", "Our DFT code, r²SCAN single point with band energies, 2 runs (6 atoms, 144 k-points): 7 s (bands at 3 k-points) and 16 s (bands at 87 k-points) on 4 vCPUs (AMD EPYC).", "Our DFT code, HSE06 single point (6 atoms, 147 k-points): 22 s on 16 vCPUs (AMD EPYC 9R45).", "Our DFT code, r²SCAN single point with band energies (6 atoms, 147 k-points, bands at 4 k-points): 6 s on 4 vCPUs (AMD EPYC 9R45).", "Our DFT code, r²SCAN DFPT Γ-point phonons, permittivity and Born charges with their ground state (6 atoms, 144 k-points, 576-point k-mesh for the density and further k-points of its own for the field's response): 3.1 min on 4 vCPUs (Intel Xeon 6975P-C).", "pydefect, finite-size charge corrections, 18 runs: 2 to 3 s each on 4 vCPUs (AMD EPYC), summing to 50 s.", "Our DFT code, DD-RSH-CAM single point of the perfect supercell for the step to the valence-band top (54 atoms, 1 k-point): 46 s on 16 vCPUs (Intel Xeon).", "Our DFT code, DD-RSH-CAM single point with band edges for the step to the valence-band top (6 atoms, 108 k-points): 34 s on 16 vCPUs (Intel Xeon).", "Its runs, timed or not, include those on the perfect crystal, and the semilocal search for the defect's structures."]}}